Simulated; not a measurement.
{"formula": "Mg5CdS6", "space_group": "C2/m", "property": "electronic permittivity and Born charges", "method": {"name": "HSE06 perturbation theory, with the ions held, on the structure from r²SCAN", "program": "dft", "known_error": "In our tests of HSE06 on 19 crystals without moments, the electronic permittivity was typically 2% from the measured one, and at worst 35% too low."}, "notes": ["The indices and the reflectance, at normal incidence, hold well below the gap and above the vibrations, and the polarisability is by Clausius and Mossotti's relation. A single permittivity is a mean over directions, and the single index and the reflectance follow from the mean electronic permittivity. The principal indices are listed lowest first, and the birefringence is their spread.", "Tensors have x along a and y in the plane of a and b, and a Born tensor is that of the atom at its site's listed position, with a row for each direction of the field. An element's sites are numbered in the structure's order.", "The structure's stability wasn't tested in HSE06.", "The remaining notes are on the crystal's structure and ground state.", "The gap in r²SCAN is typically 20 to 30% too narrow, by our tests."], "values": {"electronic_permittivity": 5.3, "refractive_index": 2.3, "principal_refractive_indices": [2.3, 2.303, 2.303], "birefringence": 0.003, "reflectance_below_the_gap": 0.155, "electronic_polarisability_Å3_per_formula_unit": 30.6, "electronic_permittivity_tensor": [[5.3, 0, 0.01], [0, 5.3, 0], [0.01, 0, 5.3]], "born_charges_e": [{"site": "Mg1", "mean": 2.4, "tensor": [[2.46, 0, -0.06], [0, 2.29, 0], [-0.07, 0, 2.45]]}, {"site": "Mg2", "mean": 2.41, "tensor": [[2.34, 0, 0.04], [0, 2.43, 0], [0.04, 0, 2.45]]}, {"site": "Mg3", "mean": 2.34, "tensor": [[2.38, 0, -0.01], [0, 2.37, 0], [-0.01, 0, 2.28]]}, {"site": "Cd", "mean": 2.65, "tensor": [[2.66, 0, 0.01], [0, 2.67, 0], [0.02, 0, 2.63]]}, {"site": "S1", "mean": -2.41, "tensor": [[-2.47, 0, 0.09], [0, -2.37, 0], [0.08, 0, -2.41]]}, {"site": "S2", "mean": -2.43, "tensor": [[-2.4, 0.07, -0.05], [0.03, -2.46, 0.08], [-0.05, 0.07, -2.43]]}]}, "structure": {"cell": {"a": 6.436, "b": 11.143, "c": 6.434, "beta": 109.52}, "sites": [["Mg", "2a", 0, 0, 0], ["Mg", "4g", 0, 0.3349, 0], ["Mg", "4h", 0, 0.1674, 0.5], ["Cd", "2d", 0, 0.5, 0.5], ["S", "4i", 0.244, 0, 0.7561], ["S", "8j", 0.2448, 0.1704, 0.2466]], "relaxed_in": "r²SCAN", "starting_structure": "a calculated one from the Alexandria database"}, "ground_state": {"method": "r²SCAN", "program": "dft", "energy_above_hull_meV_per_atom": 26, "magnetic_order": "none"}, "run_times": {"this_property": ["HSE06 single point (12 atoms, 3×3×3 k-mesh): 12 s on 16 vCPUs (AMD EPYC).", "HSE06 DFPT permittivity and Born charges with their ground state (12 atoms, 3×3×3 k-mesh, 4×4×4 k-mesh for the field's response in a reduced basis, 384-point k-mesh for the sum of the electric susceptibility, 2×2×2 k-mesh for the exact exchange in that response): 16 min on 16 vCPUs (AMD EPYC).", "Together these used 4.3 vCPU-hours."]}}